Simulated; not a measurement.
{"formula": "InAs", "space_group": "F-43m", "property": "point defect", "of": {"defect": "interstitial As"}, "method": {"name": "r²SCAN+rVV10 supercell at one k-point, searched from several starting structures in PBEsol, corrected for its size, and set against HSE06's band edges, with the energies of the states that are stable or nearly so from a larger supercell of 128 atoms", "program": "VASP 6.6.1, with our DFT code for the band edges and the permittivity, and pydefect 0.10.1 for the correction", "known_error": "This sort of defect wasn't checked systematically, but donors' levels deeper than 0.1 eV were 0.4 eV from measured ones on average, and anion vacancies' 0.6 eV; formation energies were 0.5 eV off for Schottky and Frenkel pairs, nearly all in halides, and a like calculation of neutral oxygen vacancies was 0.8 eV off; those tests had no larger supercell."}, "notes": ["Charges from +1 to −3 were calculated, in a supercell of 54 atoms whose images lie 12.9 Å apart. There, at one mean-value k-point, away from Γ, VASP relaxed 19 defect structures with PBEsol, and then, with r²SCAN+rVV10, the best at each charge that the defect held. A relaxation stops, often at its first step in the second functional, once it is predicted to gain under 4 meV more in the first or 8 meV in the second, and that gain is counted. One that runs out of steps may have up to 50 meV left. The size correction (after Kumagai and Oba) uses a static permittivity of 14.9, from our DFT code's perturbation theory with r²SCAN. That functional gives this crystal a direct gap of only 0.15 eV, so the permittivity is a rough one, from a coarse k-mesh that avoids the points of high symmetry."], "caution": "Some of these results are doubtful; see the notes after them.", "structure": {"cell": {"a": 6.082}, "sites": [["In", "4a", 0, 0, 0], ["As", "4c", 0.25, 0.25, 0.25]], "relaxed_in": "r²SCAN+rVV10", "starting_structure": "a measured one from the Crystallography Open Database"}, "values": {"host_band_gap_eV": 0.43, "stable_charges": [1, 0], "transition_levels": [{"charges": "+1/0", "above_valence_band_eV": 0.42, "below_conduction_band_eV": 0.0, "kind": "shallow donor"}], "formation_energy_with_fermi_level_at_valence_band_top_eV": {"+1": 2.31, "0": 2.74, "-1": 3.61}, "formation_energy_with_fermi_level_in_mid_gap_eV": 2.53, "growth_for_these_energies": {"favours_the_defect": "most", "chemical_potentials_from_elements_at_0_K_eV": {"As": 0.0}, "in_equilibrium_with": ["elemental As"]}, "opposite_growth": {"chemical_potentials_from_elements_at_0_K_eV": {"As": -0.72}, "in_equilibrium_with": ["elemental In"], "adds_to_formation_energy_eV": 0.72}}, "ground_state": {"method": "r²SCAN+rVV10", "program": "our DFT code", "energy_above_hull_meV_per_atom": 0, "magnetic_order": "none"}, "notes_on_the_results": {"notes": ["Aligned by the mean electrostatic potential, HSE06's valence-band top lies 0.14 eV below r²SCAN+rVV10's, and its conduction-band bottom 0.16 eV above r²SCAN+rVV10's, whose gap is 0.13 eV with the supercell's settings. Unless it is said below, a deep level stays put while those edges move, so its depth changes by that edge's shift.", "With r²SCAN+rVV10, VASP also relaxed the states that are stable or nearly so in a larger supercell, of 128 atoms whose images lie 17.2 Å apart, and corrected them likewise. That changed their energies by +0.11 eV at +1 and +0.11 eV at 0. The results include those changes, while the structures and any other state's energy are the first cell's. Counting from the valence-band top, the first cell alone gave (+1/0) shallow, under 0.01 eV from the conduction-band bottom by a hydrogen-like model. A still larger cell might move the formation energy by up to as much again, either way.", "The level (+1/0) is shallow: no deeper state of its electron was found by a search that began in PBEsol, and a hydrogen-like model with a calculated band mass of 0.046 free-electron masses binds it by under 0.01 eV. No negative state was found to be stable in the gap (though the crossing (+1/−1) lies only 0.22 eV inside the conduction band).", "At a charge of +1, it has 3 As at 2.54 to 2.58 Å and 3 In at 2.85 to 2.88 Å.", "At a charge of −1 it or the atoms near it can rearrange, but the best such structure that was found misses being stable by 0.45 eV where it comes nearest: it has 3 In at 2.49 to 2.73 Å and 2 As at 2.77 to 2.89 Å, and one As atom has moved 1.5 Å away from it.", "With the Fermi level at the valence-band top, the formation energy is 5.83 eV at a charge of −2 and 7.36 eV at −3. By these runs those charges are never stable, and in a larger cell the defect may not keep them.", "With so narrow a gap in r²SCAN the bands are far from parabolic, so the band mass is rough, and so is a shallow level's depth. Only the nearest neighbours are listed, so longer bonds may be left out.", "The remaining notes are on the crystal's structure and ground state.", "In r²SCAN+rVV10, a gap as narrow as this crystal's is often half the real one, or less."]}, "run_times": {"this_property": ["Our DFT code, r²SCAN single point, 2 runs (2 atoms): 2 s (6×6×6 k-mesh) and 6 s (9×9×9 k-mesh) on 4 vCPUs (AMD EPYC 9R45).", "Our DFT code, r²SCAN single point with band energies, 4 runs (2 atoms, 7×7×7 k-mesh): from 3 s (bands at 2 k-points) to 5 s (bands at 4 k-points) on 4 vCPUs, summing to 16 s.", "Our DFT code, HSE06 single point with band energies, 2 runs (2 atoms, 7×7×7 k-mesh): 5 s (bands at 1 k-point) and 17 s (bands at 2 k-points) on 16 vCPUs (AMD EPYC).", "Our DFT code, r²SCAN DFPT permittivity and Born charges with their ground state (2 atoms, 5×5×5 k-mesh): 16 s on 4 vCPUs (Intel Xeon Platinum 8488C).", "Our DFT code, r²SCAN DFPT Γ-point phonons with their ground state (2 atoms, 5×5×5 k-mesh): 31 s on 4 vCPUs (Intel Xeon Platinum 8259CL).", "pydefect, finite-size charge corrections, 22 runs: 2 to 6 s each on 4 vCPUs, summing to 57 s.", "Its runs, timed or not, include those on the perfect crystal, and any on an element, but not those behind its hull of competing phases."]}}